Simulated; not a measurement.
{"formula": "Li4ThSe4", "space_group": "C2/m", "property": "electric field gradients and quadrupole couplings", "method": {"name": "r²SCAN", "program": "dft", "known_error": "In our tests on 74 crystals, 83 quadrupole couplings of various elements lay typically 10% from the measured ones, and within 25% four times in five, though small ones can be far off."}, "notes": ["The gradients are for atoms at rest. Vzz is the tensor's principal value of largest size. A coupling is the size of eQVzz/h, for the isotope's tabulated quadrupole moment Q (Stone, IAEA, INDC(NDS)-0833, 2021). A site's number counts its element's sites in the structure's order.", "Spin–orbit coupling is left out, which can move the gradients at and beside Th. In our tests it moved some heavy elements' by next to nothing, and Bi's in Bi₂Se₃ by over half.", "We haven't compared a gradient at Th with measurement, so the known error doesn't cover it.", "The remaining notes are on the crystal's structure and ground state.", "The gap in r²SCAN is typically 20 to 30% too narrow, by our tests."], "caution": "Some of these results are doubtful; see the notes after them.", "structure": {"cell": {"a": 13.313, "b": 4.153, "c": 9.954, "beta": 125.91}, "sites": [["Li", "4i", 0.2046, 0, 0.811], ["Li", "4i", 0.3446, 0, 0.624], ["Th", "2a", 0, 0, 0], ["Se", "4i", 0.2408, 0, 0.313], ["Se", "4i", 0.4185, 0, 0.1226]], "relaxed_in": "r²SCAN", "starting_structure": "a calculated one from the Alexandria database"}, "values": {"sites": {"Li1": {"Vzz_1e21_V_per_m2": 0.067, "asymmetry": 0.72, "Vzz_axis": "at 20° to its shortest bond (to Se)", "isotope": "7Li", "quadrupole_coupling_size_MHz": 0.065, "highest_NQR_line_MHz": 0.035}, "Li2": {"Vzz_1e21_V_per_m2": 0.048, "asymmetry": 0.91, "Vzz_axis": "along a", "isotope": "7Li", "quadrupole_coupling_size_MHz": 0.046, "highest_NQR_line_MHz": 0.026}, "Th": {"Vzz_1e21_V_per_m2": -10.5, "asymmetry": 0.88, "isotope": "229Th", "quadrupole_coupling_size_MHz": 787, "highest_NQR_line_MHz": 212}, "Se1": {"Vzz_1e21_V_per_m2": -4.1, "asymmetry": 0.64}, "Se2": {"Vzz_1e21_V_per_m2": 1.41, "asymmetry": 0.3}}}, "ground_state": {"method": "r²SCAN", "program": "dft", "energy_above_hull_meV_per_atom": 30, "magnetic_order": "none"}, "notes_on_the_results": {"notes": ["Where the asymmetry is near 1, Vzz's sign and axis say little."]}, "run_times": {"this_property": ["r²SCAN single point with electric field gradients (9 atoms, 180 k-points): 12 s on 4 vCPUs (AMD EPYC)."]}}